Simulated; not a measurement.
{"formula": "SrAgTeF", "space_group": "P4/nmm", "property": "infrared spectrum", "method": {"name": "r²SCAN, from the harmonic vibrations at Γ and the Born charges", "program": "dft", "known_error": "In our tests of r²SCAN on 200 measured infrared and Raman lines of 41 crystals, half of the frequencies were within 1.6% and nine in ten within 7%, soft ones worst, but no intensity was compared with a measurement."}, "notes": ["By symmetry, the optical modes are 2A1g + 2B1g + 4Eg, seen in Raman spectra alone; and 3A2u + 3Eu, seen in infrared spectra alone.", "The lines are at their harmonic, transverse frequencies. Stability away from Γ wasn't calculated. Only some are described one by one, mostly the strongest. Intensities are areas, averaged over directions and for a mole of the formula as it's written. A relative one has the largest as 100. Brackets give the direction of the field that is absorbed. Only the main shares of the kinetic energy are given. A line with no motion named may still stretch bonds.", "The values leave out spin–orbit coupling.", "The remaining notes are on the crystal's structure and ground state.", "r²SCAN puts Cu's and Ag's filled d levels too high, so such a compound's gap is typically 0.6 to 1.1 eV too narrow, and can close.", "With spin–orbit coupling a gap in r²SCAN is usually too narrow, so it needn't be nearer the real one than the gap without."], "caution": "Some of these results are doubtful; see the notes after them.", "values": {"infrared_active_lines": 6, "strongest_line_cm-1": 261, "its_intensity_km_per_mol": 360, "total_intensity_km_per_mol": 966, "highest_polar_longitudinal_frequency_cm-1": 340, "lines": [{"frequency_cm-1": 52, "symmetry": "Eu (⊥ c)", "relative_intensity": 1, "raman_active": false, "kinetic_energy": "Ag 62%, Sr 29%"}, {"frequency_cm-1": 78, "symmetry": "A2u (∥ c)", "relative_intensity": 8, "raman_active": false, "kinetic_energy": "Sr 63%, Ag 22%"}, {"frequency_cm-1": 95, "symmetry": "Eu (⊥ c)", "relative_intensity": 39, "raman_active": false, "kinetic_energy": "Te 59%, Sr 29%"}, {"frequency_cm-1": 118, "symmetry": "A2u (∥ c)", "relative_intensity": 24, "raman_active": false, "kinetic_energy": "Te 48%, Ag 46%"}, {"frequency_cm-1": 207, "symmetry": "Eu (⊥ c)", "relative_intensity": 96, "raman_active": false, "kinetic_energy": "F 83%, Sr 17%", "motion": "stretches Sr–F"}, {"frequency_cm-1": 261, "symmetry": "A2u (∥ c)", "relative_intensity": 100, "raman_active": false, "kinetic_energy": "F 86%", "motion": "stretches Sr–F"}], "all_absorbing_lines_cm-1": [52, 78, 95, 118, 207, 261], "their_relative_intensities": [1, 8, 39, 24, 96, 100]}, "structure": {"origin_choice": 2, "cell": {"a": 4.333, "c": 9.692}, "sites": [["Ag", "2a", 0.75, 0.25, 0], ["Sr", "2c", 0.25, 0.25, 0.3656], ["Te", "2c", 0.25, 0.25, 0.8013], ["F", "2b", 0.75, 0.25, 0.5]], "relaxed_in": "r²SCAN", "starting_structure": "a calculated one from the Materials Project"}, "ground_state": {"method": "r²SCAN", "program": "dft", "energy_above_hull_meV_per_atom": 0, "magnetic_order": "none"}, "notes_on_the_results": {"notes": ["The second strongest line, at 207 cm⁻¹, is 96% as strong as the strongest, so a small error could make them change places.", "The Born charges, as means over directions and each element's atoms, are 0.95 for Ag, 2.93 for Sr, −2.06 for Te and −1.82 for F."]}, "run_times": {"this_property": ["r²SCAN DFPT Γ-point phonons, permittivity and Born charges with their ground state (8 atoms, 100 k-points, 400-point k-mesh for the field's response in a reduced basis): 1.7 min on 16 vCPUs (AMD EPYC)."]}}